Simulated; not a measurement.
{"formula": "C16H16BeN2O3", "space_group": "P-1", "property": "orbital make-up of the electronic states", "method": {"name": "r²SCAN+rVV10, with Löwdin's projections of the states", "program": "our DFT code", "known_error": "In our tests on 61 crystals, our DFT code and VASP agreed within 0.05 eV on a centre and 1 point on a share nine times in ten, but another choice of orbitals often changes a share by 10 to 60% of itself, and typically moves a centre by 0.1 eV, or by 0.3 for an early metal's d and 0.7 for a metal's p."}, "notes": ["Our DFT code projects the states on free atoms' orbitals, made orthogonal by Löwdin's method, and our own script averages over energy, so counts and shares are approximate.", "A shell's centre is the mean energy of the middle 80% of its filled states, over all its element's atoms, and its marks are the means around their 10% and 90% points. Its count includes its share of the bonds, so a formally empty shell has one too.", "What a shell has below the lowest energy that is counted, as in the 2s bands of N, O and F, is left out, so its count can be short.", "Energies are from the valence-band top, and states are counted down to −12 eV. A shell may have gaps between its marks, so its centre is a mean and needn't be a level. Weight in a distant band can pull a mark far out, and the centre too.", "The shares of the highest filled and the lowest empty state are means over any states that are degenerate with them. Those within 0.3 eV can differ, since a flatter band nearby can outweigh that state.", "The rest of the states lies in shells that aren't named, such as most elements' outer s, or in no orbital, as between the atoms.", "The remaining notes are on the crystal's structure and ground state.", "In a crystal of molecules, the gap in r²SCAN+rVV10 was typically 35 to 45% narrower than by G₀W₀ in our tests."], "structure": {"cell": {"a": 8.492, "b": 8.662, "c": 10.013, "alpha": 107.33, "beta": 92.21, "gamma": 96.75}, "sites": [["N", "2i", 0.0182, 0.2656, 0.4876], ["N", "2i", 0.2104, 0.0127, 0.4808], ["H", "2i", -0.0013, 0.6422, 0.2967], ["H", "2i", 0.011, 0.9326, 0.3419], ["H", "2i", 0.0719, 0.6764, 0.0683], ["H", "2i", 0.1643, 0.6601, 0.6095], ["H", "2i", 0.1854, 0.6564, 0.8389], ["H", "2i", 0.1777, 0.6593, 0.3983], ["H", "2i", 0.1866, 0.8665, 0.2728], ["H", "2i", 0.2018, 0.25, 0.8971], ["H", "2i", 0.3169, 0.8503, 0.5593], ["H", "2i", 0.3289, 0.5873, 0.0167], ["H", "2i", 0.3619, 0.2051, 0.0887], ["H", "2i", 0.3508, 0.8842, 0.0375], ["H", "2i", 0.3919, 0.525, 0.6106], ["H", "2i", 0.4763, 0.9163, 0.7656], ["H", "2i", 0.4811, 0.4934, 0.1837], ["H", "2i", 0.4753, 0.3281, 0.3742], ["Be", "2i", 0.2072, 0.2105, 0.4814], ["C", "2i", -0.0031, 0.3012, 0.0156], ["C", "2i", 0.0235, 0.2863, 0.2529], ["C", "2i", 0.0468, 0.7, 0.6174], ["C", "2i", 0.0658, 0.6867, 0.8573], ["C", "2i", 0.0731, 0.7196, 0.3896], ["C", "2i", 0.1186, 0.8846, 0.3656], ["C", "2i", 0.1513, 0.2609, 0.9969], ["C", "2i", 0.1813, 0.2483, 0.2349], ["C", "2i", 0.2423, 0.2353, 0.1039], ["C", "2i", 0.3043, 0.9768, 0.5685], ["C", "2i", 0.3994, 0.0978, 0.6816], ["C", "2i", 0.4054, 0.6767, 0.1004], ["C", "2i", 0.4071, 0.2673, 0.6968], ["C", "2i", 0.4176, 0.8429, 0.1117], ["C", "2i", 0.4864, 0.0461, 0.779], ["C", "2i", 0.4904, 0.6223, 0.194], ["O", "2i", 0.2684, 0.2282, 0.3375], ["O", "2i", 0.3213, 0.3212, 0.6129], ["O", "2i", 0.4099, 0.6406, 0.6173]], "relaxed_in": "r²SCAN+rVV10", "starting_structure": "a measured one from the Crystallography Open Database"}, "values": {"filled_shells": {"N 2p": {"electrons_per_atom": 3.4, "centre_eV": -4.67, "lower_mark_eV": -8.6, "upper_mark_eV": -1.2}, "H 1s": {"electrons_per_atom": 0.7, "centre_eV": -5.92, "lower_mark_eV": -9.8, "upper_mark_eV": -3.1}, "C 2p": {"electrons_per_atom": 2.8, "centre_eV": -5.09, "lower_mark_eV": -9.5, "upper_mark_eV": -1.2}, "O 2p": {"electrons_per_atom": 4.8, "centre_eV": -3.91, "lower_mark_eV": -7.9, "upper_mark_eV": -1.1}}, "shares_within_0.3_eV_of_the_valence_band_top_percent": {"C 2p": 66, "O 2p": 24, "N 2p": 7, "H 1s": 1, "the rest": 2}, "shares_within_0.3_eV_of_the_conduction_band_bottom_percent": {"C 2p": 69, "N 2p": 21, "O 2p": 3, "H 1s": 3, "the rest": 5}, "shares_of_the_highest_filled_state_percent": {"C 2p": 68, "O 2p": 24, "N 2p": 5, "the rest": 2}, "shares_of_the_lowest_empty_state_percent": {"C 2p": 68, "N 2p": 21, "H 1s": 3, "O 2p": 3, "the rest": 5}}, "ground_state": {"method": "r²SCAN+rVV10", "program": "our DFT code", "energy_above_hull_meV_per_atom": 178, "magnetic_order": "none"}, "run_times": {"this_property": ["Our DFT code, r²SCAN+rVV10 single point with density of states (76 atoms, 3×3×3 k-mesh, 294-point k-mesh for the density of states): 4.9 min on 16 vCPUs (Intel Xeon)."]}}